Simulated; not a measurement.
{"formula": "Cs3As5O9", "space_group": "P31m", "property": "Seebeck coefficient against doping and temperature", "of": {"carriers": "electrons"}, "method": {"name": "Boltzmann equation at a constant relaxation time, on HSE06's bands with spin–orbit coupling, as our own script fitted them to its levels and r²SCAN's", "program": "The DFT code and BoltzTraP2 26.3.1", "known_error": "In our only tests with gaps over 1 eV in r²SCAN, on three oxides and TiCoSb, whose gaps reach 2.2 eV, it fell short of all 14 measured coefficients, typically by a third."}, "notes": ["BoltzTraP2 interpolated the bands from 106 k-points that symmetry leaves distinct, and misses further points near the edges by about 1 meV.", "Each mass is that of one parabolic band with as many electrons and the same conductivity or Seebeck coefficient.", "The values without an axis are for grains of all orientations side by side.", "While one sign of carrier conducts, the coefficient depends on how the relaxation time changes with energy, and not on its length. The second set of values has scattering in proportion to the density of states, which in doped crystals missed measurements by more, nearly always falling short, and sometimes had the wrong sign.", "The highest power factor is sought among the dopings of 10¹⁷ to 10²¹ per cm³ that give the coefficient the carriers' own sign, and leave the Fermi level within 0.5 eV of the gap.", "Doping only moves the Fermi level in the static crystal's bands, which is crude at 10²¹ per cm³. Phonon drag and polarons are left out, and whether the crystal can be so doped or so heated isn't calculated.", "The remaining notes are on the crystal's structure and ground state.", "The gap in r²SCAN is typically 20 to 30% too narrow, by our tests."], "values": {"net_doping_per_cm3": [1e+18, 1e+19, 1e+20, 1e+21], "seebeck_coefficient_microvolt_per_K": {"300 K": [-439, -246, -88, -25], "600 K": [-531, -335, -154, -44], "900 K": [-588, -391, -203, -64]}, "seebeck_coefficient_with_scattering_by_density_of_states_microvolt_per_K": {"300 K": [-389, -200, -56, 44], "600 K": [-477, -281, -105, 37], "900 K": [-527, -330, -142, 18]}, "seebeck_coefficient_by_axis_microvolt_per_K": {"a": {"300 K": [-440, -247, -89, -25], "600 K": [-533, -336, -156, -45], "900 K": [-590, -393, -205, -66]}, "c": {"300 K": [-436, -242, -84, -25], "600 K": [-523, -326, -144, -41], "900 K": [-576, -378, -190, -57]}}, "conductivity_over_relaxation_time_1e18_per_ohm_m_s": {"300 K": [0.045, 0.45, 4.3, 27], "600 K": [0.043, 0.43, 4.1, 25], "900 K": [0.039, 0.38, 3.6, 21]}, "conductivity_over_relaxation_time_by_axis_1e18_per_ohm_m_s": {"a": {"300 K": [0.057, 0.57, 5.5, 37], "600 K": [0.055, 0.54, 5.2, 33], "900 K": [0.049, 0.49, 4.7, 28]}, "c": {"300 K": [0.022, 0.22, 2.0, 9.2], "600 K": [0.02, 0.2, 1.8, 8.7], "900 K": [0.017, 0.17, 1.6, 7.8]}}, "fermi_level_above_the_conduction_band_bottom_eV": {"300 K": [-0.07, 0.0, 0.11, 0.42], "600 K": [-0.19, -0.07, 0.09, 0.38], "900 K": [-0.34, -0.16, 0.04, 0.35]}, "conductivity_mass_in_electron_masses": {"300 K": [0.62, 0.62, 0.65, 1.0], "600 K": [0.65, 0.66, 0.68, 1.1], "900 K": [0.73, 0.73, 0.78, 1.3]}, "seebeck_mass_in_electron_masses": {"300 K": [0.66, 0.66, 0.67, 0.84], "600 K": [0.67, 0.67, 0.69, 0.74], "900 K": [0.7, 0.7, 0.71, 0.73]}, "highest_power_factor_over_relaxation_time_1e10_W_per_m_K2_s": {"300 K": 3.6, "600 K": 9.9, "900 K": 16}, "doping_at_that_power_factor_per_cm3": {"300 K": 5e+19, "600 K": 1e+20, "900 K": 2e+20}, "seebeck_coefficient_at_that_power_factor_microvolt_per_K": {"300 K": -130, "600 K": -137, "900 K": -154}, "gap_of_these_bands_eV": 4.45}, "structure": {"cell": {"a": 8.586, "c": 6.039}, "sites": [["Cs", "3c", 0.3703, 0, 0], ["As", "2b", "1/3", "2/3", 0.473], ["As", "3c", 0.7385, 0, 0.5046], ["O", "3c", 0.6822, 0, 0.2386], ["O", "6d", 0.1839, 0.7123, 0.629]], "relaxed_in": "r²SCAN", "starting_structure": "a measured one from the Crystallography Open Database"}, "ground_state": {"method": "r²SCAN", "program": "dft", "energy_above_hull_meV_per_atom": 0, "magnetic_order": "none"}, "notes_on_the_results": {"notes": ["The bands are r²SCAN's, corrected by a fit to HSE06's own levels at 34 k-points. Near the edges the fit misses a point that is left out of it by about 1 meV, on average.", "The bands have a gap of 4.45 eV, against a gap of 3.67 eV in r²SCAN with spin–orbit coupling.", "Within 0.3 eV of their bottom, the conduction bands have minima at A (one valley). Valleys with a barrier of under 15 meV between them count as one."]}, "run_times": {"this_property": ["r²SCAN+SOC single point with band energies, 6 runs (17 atoms, 36 k-points): from 13 s (bands at 6 k-points) to 65 s (bands at 64 k-points) on 16 vCPUs (AMD EPYC), summing to 3.2 min.", "Gaussian-process model of a hybrid's correction to the bands, 3 runs: 1 s each on 4 vCPUs (Intel Xeon), summing to 3 s.", "HSE06+SOC single point with band energies, 3 runs (17 atoms, 12 k-points, light settings): from 3.2 min (bands at 9 k-points) to 3.7 min (bands at 12 k-points) on 32 vCPUs (AMD EPYC), summing to 10 min.", "BoltzTraP2, band interpolation and Boltzmann transport (17 atoms, 18 bands, 106 irreducible k-points): 4 s on 4 vCPUs (Intel Xeon).", "BoltzTraP2, band interpolation and search for valleys (17 atoms, 18 bands, 106 irreducible k-points): 2 s on 4 vCPUs (Intel Xeon).", "Together these used 6.4 vCPU-hours."]}}